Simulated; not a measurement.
{"formula": "CaPtF6", "space_group": "C2/m", "property": "refractive index and optical absorption", "method": {"name": "r²SCAN by independent particles, moved to HSE06's gap, without excitons, local fields, phonons or spin–orbit coupling", "program": "dft", "known_error": "In our tests on 54 crystals with direct gaps over 1.2 eV, it missed the refractive index measured below the gap by 3% on average, while Abbe numbers were about a quarter too high, and absorption near the edge was often only half the measured."}, "notes": ["If p, d or f levels of Pt form a band edge, spin–orbit coupling mixes them, which can brighten a weak or forbidden transition, though not one that parity forbids.", "If this gap lies between the filled and the empty d levels of Pt, excitations within that shell can absorb light far below it.", "The onsets share the error of HSE06's gap. We have no test on such crystals, and in our tests on nine compounds of Pd, Pt or Ir without moments, none an oxide, fluoride or chloride, HSE06 missed the measured gap by 0.3 eV on average, either way.", "Coordinates of k are in the reciprocal axes of the conventional cell.", "The remaining notes are on the crystal's structure and ground state.", "In our tests on compounds of Rh, Ir, Pd, Pt or Au with oxygen or a halogen, the gap in r²SCAN was typically 30 to 50% narrower than HSE06's, which may itself be too wide.", "With spin–orbit coupling a gap in r²SCAN is usually too narrow, so it needn't be nearer the real one than the gap without."], "caution": "Some of these results are doubtful; see the notes after them.", "values": {"refractive_index_at_long_wavelengths": 1.53, "electronic_permittivity": 2.34, "refractive_index_at_589_nm": 1.54, "birefringence_at_long_wavelengths": 0.005, "birefringence_at_589_nm": 0.006, "abbe_number": 51, "onset_of_direct_absorption_at_1_per_μm_eV": 5.03, "onset_above_band_gap_eV": 0.17, "onset_of_direct_absorption_at_10_per_μm_eV": 7.46, "direct_absorption_at_589_nm_per_μm": 0, "efficiency_of_an_ideal_solar_cell_0.5_μm_thick_by_direct_absorption_percent": 0.0}, "structure": {"cell": {"a": 9.619, "b": 5.907, "c": 5.579, "beta": 124.6}, "sites": [["Ca", "2a", 0, 0, 0], ["Pt", "2d", 0, 0.5, 0.5], ["F", "4i", 0.2705, 0, 0.3973], ["F", "8j", 0.0618, 0.2679, 0.7894]], "relaxed_in": "r²SCAN", "starting_structure": "a calculated one from the Alexandria database"}, "ground_state": {"method": "r²SCAN", "program": "dft", "energy_above_hull_meV_per_atom": 10, "magnetic_order": "none"}, "notes_on_the_results": {"notes": ["Every transition is moved up by 1.71 eV, which makes the least direct gap 4.90 eV, as in HSE06. The band gap in HSE06 is 4.87 eV, and without phonons nothing is absorbed between the two.", "The transition across r²SCAN's least direct gap, at the zone-boundary point k = (0.5, 0.5, −0.5), is forbidden or nearly so: its Kane energy 2|p|²/m is under 0.01 eV. No transition at that point up to 3.0 eV higher has a mean Kane energy of 1 eV.", "The polarisations' onsets lie close together: their spread, from where one reaches 1 per μm to where all do, is 0.01 eV.", "Up to 12 eV, the mean ε₂, smoothed by 0.1 eV, has peaks of 0.27 at 5.2 eV, 2.5 at 7.9 eV, 11 at 9.1 eV and 0.95 at 10.3 eV.", "Spin–orbit coupling, which is left out, narrows the least direct gap by 0.22 eV, and may move the onsets by as much.", "The remaining notes are on the crystal's structure and ground state.", "The crystal's relaxation moved far from the starting structure.", "The crystal lies 10 meV per atom above another structure of this formula, a measured one (COD 1536602) in space group R-3."]}, "run_times": {"this_property": ["HSE06 single point with band energies (8 atoms, 48 k-points, bands at 3 k-points): 12 s on 16 vCPUs (AMD EPYC).", "r²SCAN single point with independent-particle optics (8 atoms, 5×5×5 k-mesh, 73 bands, k·p interpolation between the k-points): 29 s on 4 vCPUs (AMD EPYC).", "r²SCAN single point with independent-particle optics (8 atoms, 5×5×5 k-mesh, 1 k-point for the optics, 24 empty bands): 11 s on 4 vCPUs (AMD EPYC).", "Together these used 5.9 vCPU-minutes."]}}